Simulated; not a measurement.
{"formula": "DyPdBi", "space_group": "F-43m", "property": "Raman spectrum", "method": {"name": "harmonic modes at Γ, from force constants, Born charges and Raman tensors by perturbation theory in r²SCAN, with Placzek's formula for a powder's areas at 532 nm and 300 K, off resonance", "program": "Our DFT code, with our own scripts for the modes, their symmetries and their areas", "known_error": "In our tests on 40 insulators, half of 110 measured Raman lines were met within 1.4%, and nine in ten within 7%."}, "notes": ["Strongest means of largest area. Widths aren't calculated, and a narrow line may stand taller.", "Only a few kinds of bond are examined in naming a mode's motion, so it may also stretch others.", "Polar modes are given at their transverse frequencies, with only the Raman area that is scattered within about 15 cm⁻¹ of those. Their longitudinal and oblique waves scatter at other frequencies, and are left out of the lines, the total and the shares.", "The vibrations are calculated without spin–orbit coupling, which can shift them with such heavy atoms.", "Our tests of these vibrations against measurement had no crystal with a partly filled 4f shell in the core.", "Stability away from Γ wasn't calculated.", "The remaining notes are on the crystal's structure and ground state.", "Dy is calculated as trivalent, with its 4f electrons held in the core, so their moment and levels are left out. Its PAW file is pslibrary's, regenerated with an added f projector that was set by agreement with VASP.", "Without spin–orbit coupling, the gap in r²SCAN of a compound of Pb, Bi or Po can be far wider than the real one, as it is in PbTe and Bi₂Te₃.", "The ground state's values with spin–orbit coupling are our DFT code's without it, plus the changes that VASP finds in r²SCAN, since our DFT code can't add it with our PAW files that hold 4f electrons in the core."], "caution": "Some of these results are doubtful; see the notes after them.", "structure": {"cell": {"a": 6.668}, "sites": [["Dy", "4a", 0, 0, 0], ["Pd", "4c", 0.25, 0.25, 0.25], ["Bi", "4b", 0.5, 0.5, 0.5]], "relaxed_in": "r²SCAN", "starting_structure": "a calculated one from the Materials Project"}, "values": {"lines_allowed_by_symmetry": 2, "strongest_line_cm-1": null, "strongest_line_percent_of_area": null, "strongest_line_efficiency_1e-9_per_cm_per_sr": null, "total_efficiency_1e-9_per_cm_per_sr": null, "lines": [{"frequency_cm-1": 119, "symmetry": "T2", "area_percent_of_strongest": null, "kinetic_energy_and_motion": "Bi 52%, Dy 44%"}, {"frequency_cm-1": 138, "symmetry": "T2", "area_percent_of_strongest": null, "kinetic_energy_and_motion": "Pd 74%, Dy 22%; stretches Pd–Bi"}], "optical_modes_by_where_symmetry_allows_them": {"Raman and infrared": "2T2"}, "mean_electronic_permittivity": null}, "ground_state": {"method": "r²SCAN", "program": "our DFT code", "energy_above_hull_meV_per_atom": 0, "magnetic_order_without_4f_moments": "none"}, "notes_on_the_results": {"notes": ["In r²SCAN the crystal has almost no gap, so any laser would be in resonance.", "In r²SCAN the gap is only 0.09 eV, under our limit of 0.1 eV, below which the response to a field may not be converged.", "In r²SCAN the least direct gap is only 0.09 eV, under our limit of 0.7 eV, below which a response of third order depends strongly on the gap, and may not be converged. So the lines' areas, the permittivity and any longitudinal frequency are unsettled, and nothing that rests on them counts as a value.", "By the unsettled areas, the line of largest area, at 119 cm⁻¹ and of symmetry T2, has an efficiency of 3263430 × 10⁻⁹ per cm and steradian, and 95% of the area of all the transverse lines. Together, they have 3452527 × 10⁻⁹ per cm and steradian.", "With a least direct gap of only 0.09 eV in r²SCAN, the Raman strengths are rough, and in our test a gap of 1.2 eV gave ZnO the wrong strongest line. They grow fast as a gap narrows, so any error in the gap shows in them, and a laser of 2.33 eV that is near the real gap, or above it, gives other strengths, by resonance.", "Spin–orbit coupling, which this spectrum leaves out, closes the crystal's calculated gap, and if it closes the real one these values don't hold."]}, "run_times": {"this_property": ["Our DFT code, r²SCAN DFPT Γ-point phonons with their ground state (3 atoms, 14×14×14 k-mesh): 63 s on 16 vCPUs (AMD EPYC).", "Our DFT code, r²SCAN DFPT Γ-point phonons, permittivity and Born charges with their ground state (3 atoms, 8×8×8 k-mesh, 10×10×10 non-uniform k-mesh for the field's response in a reduced basis): 4.4 min on 4 vCPUs (Intel Xeon).", "Our DFT code, r²SCAN DFPT Raman tensors and χ⁽²⁾ with their ground state (3 atoms, 5×5×5 k-mesh, 10×10×10 non-uniform k-mesh for the field's response in a reduced basis): 3.0 min on 16 vCPUs (AMD EPYC).", "Together these used 82 vCPU-minutes."]}}